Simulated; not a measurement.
{"material": "amorphous In₅₇Ge₂₂Sn₁₃Si₈ oxide", "nominal_atomic_percent": {"Ge": 8.1, "In": 20.99, "O": 63.17, "Si": 2.95, "Sn": 4.79}, "how_its_cells_were_made": "The learned potential PET-MAD-S 1.6 cooled 6 melts of about 101 atoms (starting temperature 3100 to 3800 K) at 69 to 84 K/ps, with its pressure corrected to DFT's, to 45% of their starting temperature, and then to 300 K in a few ps. VASP, in r²SCAN+rVV10 without spin, then relaxed each glass's atoms and volume at 0 K. Springs kept the hot anions from pairing. So fast a quench leaves more disorder than a real glass has, and the composition may really crystallise or unmix.", "cell": "Number 2 of 6. One cell's values scatter about the glass's.", "atoms_in_the_cell": {"Ge": 8, "In": 20, "O": 62, "Si": 3, "Sn": 5}, "structure": {"method": "A learned potential's quench, last relaxed in r²SCAN+rVV10 by our DFT code.", "cubic_cell_side_angstrom": 10.812, "positions_angstrom": {"Ge": [[2.84, 1.7, 6.46], [1.92, 4.19, 7.74], [10.18, 0.94, 9.39], [6.44, 9.86, 2.86], [10.21, 6.04, 0.64], [7.28, 3.67, 7.02], [3.47, 3.52, 0.15], [5.95, 5.14, 1.5]], "In": [[2.89, 6.77, 6.05], [2.82, 1.58, 2.89], [8.0, 3.25, 10.59], [0.44, 3.95, 4.52], [1.05, 9.78, 2.67], [4.95, 5.28, 9.0], [8.19, 9.34, 5.85], [3.65, 4.25, 3.82], [0.44, 8.65, 6.47], [4.62, 8.97, 8.61], [7.47, 6.66, 7.46], [8.1, 4.12, 3.64], [9.84, 4.73, 8.2], [5.86, 1.78, 1.72], [5.96, 1.42, 5.29], [1.93, 6.73, 9.62], [0.27, 2.95, 1.26], [2.32, 0.48, 10.73], [9.37, 7.4, 3.45], [7.38, 7.13, 10.58]], "O": [[0.63, 5.38, 1.78], [6.1, 4.94, 7.34], [4.83, 2.29, 3.61], [5.39, 9.84, 1.47], [9.72, 1.9, 10.76], [0.23, 7.25, 10.59], [9.55, 2.67, 2.89], [4.45, 5.8, 4.93], [7.39, 0.54, 2.59], [7.05, 3.56, 1.81], [6.27, 10.32, 8.49], [6.59, 5.04, 10.63], [5.65, 6.95, 1.25], [8.7, 6.24, 9.13], [1.86, 5.69, 4.15], [6.8, 7.67, 5.78], [2.67, 2.61, 7.95], [0.55, 7.72, 2.83], [2.68, 2.92, 5.23], [7.9, 0.46, 5.25], [9.74, 4.4, 0.19], [4.69, 3.18, 9.68], [8.8, 6.74, 1.46], [10.54, 1.89, 7.89], [2.87, 6.74, 1.91], [7.21, 3.13, 5.25], [1.76, 3.36, 2.89], [4.17, 0.59, 6.24], [4.39, 8.28, 3.53], [6.68, 1.59, 10.61], [10.45, 1.84, 5.2], [6.11, 2.19, 7.33], [9.93, 9.98, 3.42], [5.56, 10.35, 4.35], [2.01, 8.47, 5.1], [3.87, 1.77, 1.02], [3.53, 8.05, 10.12], [3.25, 5.32, 7.54], [0.63, 4.36, 6.55], [6.56, 5.53, 3.2], [1.52, 7.4, 7.64], [5.89, 7.22, 8.9], [4.21, 8.47, 6.62], [8.25, 3.3, 8.51], [9.6, 7.87, 5.44], [2.59, 9.64, 1.29], [1.07, 0.94, 1.76], [7.33, 8.41, 3.33], [8.55, 4.96, 6.55], [0.69, 10.68, 9.63], [8.19, 8.72, 7.84], [10.1, 10.35, 6.57], [1.89, 2.79, 10.7], [3.33, 5.22, 10.32], [4.39, 4.26, 1.7], [2.5, 10.72, 3.95], [1.55, 0.53, 6.5], [3.87, 0.17, 9.28], [9.71, 5.3, 3.91], [7.71, 9.12, 10.46], [8.66, 0.27, 8.89], [0.92, 4.81, 9.06]], "Si": [[1.53, 6.42, 2.69], [10.8, 1.0, 6.56], [7.76, 9.77, 9.01]], "Sn": [[5.46, 1.37, 9.05], [3.72, 9.63, 5.04], [9.18, 0.92, 3.76], [4.03, 8.25, 1.31], [5.82, 7.09, 4.21]]}}, "density": {"method": "The volume that VASP's r²SCAN+rVV10 gave after the learned potential's quench.", "known_error": "It was 4% from the measured density (root mean square) in 45 oxide glasses and dense films.", "g_per_cm3": 5.97}, "thermal_conductivity": {"method": "Calculated by the harmonic theory of Allen and Feldman, in r²SCAN+rVV10 without spin, by our plane-wave PAW DFT code. That relaxed the cell's atoms again at its volume, to 0.003 eV/Å, and found its force constants by perturbation theory, at 500 eV and Γ. They were interpolated to 4×4×4 wavevectors, with the long-ranged forces of the Born charges. A mode's diffusivity sums its couplings to the others by the heat flux, and we gave that sum's delta function a Gaussian's standard deviation of 1.1 meV, which is four spacings of the lower half of the modes. The modes have Bose–Einstein statistics, and the structure is frozen at every temperature. Anharmonicity, the long free paths of sound waves, any electrons' heat and a film's interfaces are left out.", "known_error": "It usually reads low, and it failed its check on films. For about 55 bulk oxide glasses at room temperature, it gave a median 0.8 of the measured value, and 0.65 to 1.1 for eight in ten. About a quarter of those were measured as diffusivities, which we multiplied by our own heat capacities. For 19 oxide and nitride films the median was 0.8 too, but that range was 0.5 to 1.6, and it predicted the changes between one laboratory's films no better than assuming none. In–Zn and In–Ga–Zn oxides read 0.45 to 0.75, and no oxide of Hf or Zr could be checked. Other temperatures are nearly unchecked, and the cold values can be much lower still, as Si₃N₄'s was at 100 K.", "at_300_k_w_per_m_k": 0.689, "along_x_y_and_z_at_300_k_w_per_m_k": [0.729, 0.74, 0.598], "by_temperature_w_per_m_k": {"100 K": 0.395, "150 K": 0.517, "200 K": 0.597, "250 K": 0.652, "300 K": 0.689, "400 K": 0.735, "500 K": 0.76, "600 K": 0.775}}, "dielectric_response": {"method": "Perturbation theory in r²SCAN+rVV10 by our DFT code, on a shifted 2×2×2 mesh, with the ions' part from the harmonic modes at Γ. One soft mode can dominate that part in a cell.", "known_error": "These weren't themselves checked against measurements. In 356 oxide cells both constants were a median 2% above those of a method in VASP, whose static constant erred by about 25% against measured oxides. That one was 1.6 to 1.8 times too high for five of nine films with much La or Zr, and only 0.4 to 0.6 of the four highest measured constants, those of Nb₂O₅, SrTa₂O₆, LaLuO₃ and a bismuth borate.", "electronic_dielectric_constant": 3.92, "static_dielectric_constant": 12.1, "mean_born_charges_e": {"Ge": 3.43, "In": 3.3, "O": -1.99, "Si": 3.32, "Sn": 4.0}}, "run_times": ["r²SCAN+rVV10 relaxation, perturbation theory with a field and Allen–Feldman sums in our DFT code (98 atoms): 543 s on 16 vCPUs (AMD EPYC)."]}